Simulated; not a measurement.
{"formula": "CdZn3O4", "space_group": "Pmn2_1", "property": "point defect", "of": {"defect": "O vacancy", "site": ["O", "2a", 0, 0.8025, 0.129]}, "method": {"name": "DD-RSH-CAM supercell at one k-point, with the atoms held where r²SCAN left them after a search in PBEsol, and corrected for its size", "program": "VASP 6.6.1, with our DFT code for the band gap and the permittivities, and pydefect 0.10.1 for the correction", "known_error": "Seven anion vacancies' levels were 0.2 eV from measured ones on average."}, "notes": ["Charges from +2 to 0 were calculated, in a supercell of 64 atoms whose images lie 10.3 Å apart. There, at one mean-value k-point, away from Γ, VASP relaxed nine defect structures with PBEsol, and then, with r²SCAN, the best at each charge that the defect held. A relaxation stops, often at its first step in the second functional, once it is predicted to gain under 4 meV more in the first or 8 meV in the second, and that gain is counted. One that runs out of steps may have up to 50 meV left. The size correction (after Kumagai and Oba) uses a static permittivity of 9.7 to 10.6 by axis. Of three sites it is on the one that is lowest at a charge of +2, by 0.01 and 0.07 eV in PBEsol. Its other charges were started only there, and on another site its levels may differ.", "In our tests on nine oxides of Zn, Cd or main-group metals, DD-RSH-CAM's gap was always wider than the measured one, by 0.7 eV on average. So this gap may be too wide, and levels may lie nearer one edge or both than is given.", "The remaining notes are on the crystal's structure and ground state.", "The gap of an oxide of Zn, Cd, In or tetravalent Sn in r²SCAN is often half the real one."], "caution": "Some of these results are doubtful; see the notes after them.", "values": {"host_band_gap_eV": 3.11, "stable_charges": [2, 0], "further_charges_may_be_stable": true, "transition_levels": [{"charges": "+2/0", "above_valence_band_eV": 2.35, "below_conduction_band_eV": 0.76}]}, "structure": {"cell": {"a": 6.657, "b": 5.757, "c": 5.338}, "sites": [["Cd", "2a", 0, 0.1637, 0], ["Zn", "2a", 0, 0.8226, 0.4986], ["Zn", "4b", 0.2486, 0.3361, 0.5005], ["O", "2a", 0, 0.1585, 0.583], ["O", "2a", 0, 0.8025, 0.129], ["O", "4b", 0.2325, 0.6545, 0.6319]], "relaxed_in": "r²SCAN", "starting_structure": "a calculated one from the Alexandria database"}, "ground_state": {"method": "r²SCAN", "program": "our DFT code", "energy_above_hull_meV_per_atom": 25, "magnetic_order": "none"}, "notes_on_the_results": {"notes": ["VASP then ran DD-RSH-CAM on three of the defect's structures and on the perfect cell, with the atoms held. Those are the states that were stable in r²SCAN or might become so, and the hybrid hasn't tested any other charge. The valence-band top is the perfect cell's highest level, moved by r²SCAN's step from its k-point to the true top, and the gap of 3.1 eV is DD-RSH-CAM's by our DFT code. DD-RSH-CAM's share of exact exchange falls from 100% at short range to 20% at long range, which is the inverse of the crystal's electronic permittivity, and is half way between at 0.4 Å.", "As the Fermi level rises through the gap, the defect's charge goes from +2 to 0. (+2/0) lies 2.35 eV above the valence-band top and 0.76 eV below the conduction-band bottom. It takes more than one electron at once, but there the charge +1 lies 0.09 eV higher, so near that a negative U isn't shown. No negative state was found to be stable in the gap.", "Counting from the valence-band top, the study from r²SCAN's energies, in HSE06's gap of 2.0 eV, has (+2/0) at 1.39 eV. That puts (+2/0) 0.60 eV below HSE06's conduction-band bottom.", "At a charge of +2, its 3 nearest Zn (at first 1.98 Å away) move about 0.45 Å outwards, and its nearest Cd (at first 2.19 Å away) moves about 0.3 Å outwards. At a charge of 0, its 3 nearest Zn (at first 1.98 Å away) move about 0.1 Å inwards, and its nearest Cd (at first 2.19 Å away) moves about 0.45 Å inwards.", "No run was made at a negative charge, since the search stops where PBEsol shows no level of the defect's own for more electrons, so such a state isn't ruled out.", "The remaining notes are on the crystal's structure and ground state.", "Learned potentials relaxed some other structures of this formula and put them higher, and DFT didn't calculate them, so one may still be lower."]}, "run_times": {"this_property": ["Our DFT code, r²SCAN DFPT permittivity and Born charges with their ground state (16 atoms, 200 k-points, 990-point k-mesh for the density and further k-points of its own for the field's response): 5.7 min on 16 vCPUs (AMD EPYC).", "Our DFT code, RPA@r²SCAN dielectric matrix at one q-point with its ground state (16 atoms, 2 k-points, 854 empty bands, 150 eV screening cutoff): 17 s on 16 vCPUs (Intel Xeon).", "Our DFT code, DD-RSH-CAM single point (16 atoms, 90 k-points): 2.2 min on 16 vCPUs (Intel Xeon).", "Our DFT code, r²SCAN single point (16 atoms, 48 k-points): 13 s on 4 vCPUs (Intel Xeon).", "Our DFT code, HSE06 single point (16 atoms, 90 k-points): 2.0 min on 16 vCPUs (Intel Xeon).", "Our DFT code, r²SCAN single point with band energies (16 atoms, 108 k-points, bands at 4 k-points): 26 s on 4 vCPUs (Intel Xeon).", "Our DFT code, r²SCAN DFPT Γ-point phonons, permittivity and Born charges with their ground state (16 atoms, 200 k-points, 990-point k-mesh for the density and further k-points of its own for the field's response): 4.9 min on 16 vCPUs (AMD EPYC).", "pydefect, finite-size charge corrections, 10 runs: 2 to 3 s each on 4 vCPUs, summing to 22 s.", "Its runs, timed or not, include those on the perfect crystal, and the semilocal search for the defect's structures."]}}